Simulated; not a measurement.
{"formula": "Sr2HoPaBi4", "space_group": "P2/m", "property": "relaxed structure and formation energy", "method": {"name": "r²SCAN+rVV10", "program": "our DFT code", "known_error": "On compounds of Pa to Cm in our tests, with or without rVV10, it missed over 50 measured formation enthalpies by 0.07 to 0.08 eV per atom and 147 volumes by 2.2% on average. Its competing phases and elements may have used any of our builds. Put on one zero, their energies agreed within 0.13 meV per atom in nine of ten, but about one magnetic run in fifty ended in another state."}, "notes": ["A learned potential took the relaxation's first steps, and DFT finished it. No distortion of lower symmetry was looked for, except any that an order of spins or orbitals brings, so the crystal may be unstable against one.", "The values with spin–orbit coupling rest on a further run, with no atom moved. All the others leave it out. With Pa to Cm we haven't tested the coupling's effect on the formation energy against measurement, and it can differ much between functionals and between programs.", "The hull is built from a list of measured and predicted phases of these elements, in the same method. Most of those were relaxed by a learned potential and then loosely by DFT, which in a few left the potential's cell as it was.", "A label such as Sr1 counts that element's sites, in the structure's order.", "Our list of phases has no other structure of this formula, so none was compared.", "Few compounds of Pa have been made, so a missing competing phase is likelier than usual.", "Ho is calculated as trivalent, with its 4f electrons held in the core, so their moment and levels are left out. Its PAW file is pslibrary's, regenerated with an added f projector that was set by agreement with VASP.", "Holding 4f in the core leaves false steps in formation energy from one lanthanide to the next. The energy above the hull mostly cancels these steps. A frozen 4f shell overstates the lanthanides' contraction. In our r²SCAN tests against measured cells, insulators' volumes were typically 2% too large with Pr or Nd and 1 to 2% too small with Dy to Tm, against 0.5% too large with Y, La or Lu.", "Protactinium has no stable isotope, so this crystal is radioactive.", "In our tests on compounds of Th, Pa and U, spin–orbit coupling's change in the formation energy was up to 0.08 eV per atom more positive in VASP than in our DFT code.", "Without spin–orbit coupling, the gap in r²SCAN+rVV10 of a compound of Pb, Bi or Po can be far wider than the real one, as it is in PbTe and Bi₂Te₃.", "Its values with spin–orbit coupling are our DFT code's without it, plus the changes that VASP finds in r²SCAN, since our DFT code can't add it with our PAW files that hold 4f electrons in the core."], "caution": "Some of these results are doubtful; see the notes after them.", "structure": {"cell": {"a": 7.857, "b": 4.594, "c": 8.101, "beta": 109.01}, "sites": [["Sr", "1a", 0, 0, 0], ["Sr", "1e", 0.5, 0.5, 0], ["Ho", "1f", 0, 0.5, 0.5], ["Pa", "1g", 0.5, 0, 0.5], ["Bi", "2m", 0.2461, 0, 0.7237], ["Bi", "2n", 0.2621, 0.5, 0.2769]], "relaxed_in": "r²SCAN+rVV10", "before_relaxation": {"source": "a calculated one from the Alexandria database", "space_group": "P2/m", "cell": {"a": 7.936, "b": 4.637, "c": 8.189, "beta": 108.95}, "sites": [["Sr", "1a", 0, 0, 0], ["Sr", "1e", 0.5, 0.5, 0], ["Ho", "1f", 0, 0.5, 0.5], ["Pa", "1g", 0.5, 0, 0.5], ["Bi", "2m", 0.2465, 0, 0.723], ["Bi", "2n", 0.2632, 0.5, 0.2779]]}}, "values": {"formation_energy_eV_per_atom": -0.903, "energy_above_hull_meV_per_atom": 6, "band_gap_eV": 0.45, "gap_is_direct": true, "least_direct_gap_eV": 0.45, "density_g_per_cm3": 8.45, "volume_Å3_per_atom": 34.55, "magnetic_order_without_4f_moments": "none", "formation_energy_with_spin_orbit_eV_per_atom": -0.897, "dimensions_of_bonding": 3, "is_polar": false, "nearest_neighbours_Å": {"Pa–Bi": 3.1, "Ho–Bi": 3.15, "Sr–Bi": 3.36}, "neighbours": {"Sr1": "6 Bi at 3.40 Å [octahedron, angles 85 to 95°]", "Sr2": "6 Bi (2 at 3.36 and 4 at 3.37 Å) [octahedron, angles 84 to 96°]", "Ho": "6 Bi (2 at 3.15 and 4 at 3.16 Å) [octahedron, angles 86 to 94°]", "Pa": "6 Bi (2 at 3.10 and 4 at 3.14 Å) [octahedron, angles 86 to 94°]", "Bi1": "1 Pa at 3.10 Å, 2 Ho at 3.16 Å and 3 Sr (2 at 3.37 and 1 at 3.40 Å)", "Bi2": "2 Pa at 3.14 Å, 1 Ho at 3.15 Å and 3 Sr (1 at 3.36 and 2 at 3.40 Å)"}, "lowest_mixture_of_other_formulas": [{"formula": "Sr2PaBi3", "space_group": "Fddd", "share_of_atoms": 0.75, "formation_energy_eV_per_atom": -0.846, "structure_is_from": "Alexandria"}, {"formula": "HoBi", "space_group": "Fm-3m", "share_of_atoms": 0.25, "formation_energy_eV_per_atom": -1.1, "structure_is_from": "the Materials Project"}], "energy_above_that_mixture_meV_per_atom": 6}, "notes_on_the_results": {"notes": ["With a gap as narrow as this crystal's, r²SCAN+rVV10 can put the wrong valley lowest, as it does in Ge.", "The formation energy is relative to fcc Sr (ferromagnetic in r²SCAN+rVV10, unlike the real metal; the moments lower that metal by about 8 meV per Sr atom), hcp Ho (taken without spin, though weak 5d moments would lower that metal by about 20 meV per atom in r²SCAN with 4f frozen), tetragonal Pa and rhombohedral Bi.", "No moments survive from a start with parallel spins.", "The band gap is direct, at Γ. The calculation leaves out spin–orbit coupling, which may narrow or close its gap. In our tests on 266 insulators with bismuth, it took 0.45 eV off the gap in the median, and up to 1.7.", "In VASP's r²SCAN, the gap with spin–orbit coupling is 0.13 eV, against 0.48 eV without it. Its band edges weren't searched for again with spin–orbit coupling, so its gap with that may be too wide. Its two gaps alone don't show whether spin–orbit coupling has inverted the bands. That doesn't show what the gap in our DFT code's r²SCAN+rVV10 would be with the coupling."]}, "run_times": {"relaxation_and_ground_state": ["The learned potential PET-OMat, first guess at the structure, which DFT may not use (8 atoms): 8 s on 4 vCPUs (Intel Xeon).", "Our DFT code, r²SCAN+rVV10 single point, 2 runs (8 atoms): 13 s (128 k-points) and 18 s (32 k-points, spin-polarised) on 4 vCPUs.", "Our DFT code, r²SCAN+rVV10 relaxation (8 atoms, 80 k-points, 5 steps): 7 s on 16 vCPUs (AMD EPYC).", "Our DFT code, r²SCAN+rVV10 single point with band energies (8 atoms, 80 k-points, bands at 137 k-points): 11 s on 16 vCPUs (Intel Xeon).", "Our DFT code, r²SCAN+rVV10 single point with band energies (8 atoms, 80 k-points, bands at 10 k-points): 10 s on 4 vCPUs (AMD EPYC)."]}}